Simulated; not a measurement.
{"formula": "La2Pt4AgP3", "space_group": "P-4m2", "property": "relaxed structure and formation energy", "method": {"name": "r²SCAN", "program": "our DFT code", "known_error": "On compounds other than oxides and halides in our tests, it missed measured formation enthalpies by 0.06 eV per atom and volumes by 1.6% on average. Its competing phases and elements may have used any of our builds. Put on one zero, their energies agreed within 0.13 meV per atom in nine of ten, but about one magnetic run in fifty ended in another state."}, "notes": ["The values with spin–orbit coupling rest on a further run, with no atom moved. All the others leave it out. In our tests on six compounds, our DFT code and VASP differed by 0.01 eV per atom on average in the coupling's effect on the formation energy.", "The hull is built from a list of measured and predicted phases of these elements, in the same method. Most of those were relaxed by a learned potential and then loosely by DFT, which in a few left the potential's cell as it was.", "In our tests the cohesive energies of 22 transition metals missed by 0.4 eV per atom on average, and a compound carries its elements' errors in proportion.", "The states at the Fermi level are averaged over about 0.1 eV.", "A label such as Pt1 counts that element's sites, in the structure's order.", "The formation energy is relative to double hcp La, fcc Pt, fcc Ag and black P (measured enthalpies usually start from red P or else from white P, which lies higher).", "Our list of phases has no other structure of this formula, so none was compared."], "values": {"formation_energy_eV_per_atom": -0.961, "energy_above_hull_meV_per_atom": 182, "cohesive_energy_eV_per_atom": 5.32, "band_gap_eV": 0.0, "states_at_fermi_level_per_eV_per_atom": 0.5, "unenhanced_sommerfeld_coefficient_mJ_per_K2_per_mol_of_atoms": 1.18, "density_g_per_cm3": 11.18, "volume_Å3_per_atom": 18.7, "magnetic_order": "none", "formation_energy_with_spin_orbit_eV_per_atom": -0.942, "band_gap_with_spin_orbit_eV": 0.0, "states_at_fermi_level_with_spin_orbit_per_eV_per_atom": 0.43, "dimensions_of_bonding": 3, "is_polar": false, "nearest_neighbours_Å": {"Pt–P": 2.3, "Pt–Ag": 2.63, "La–Pt": 3.21}, "neighbours": {"La": "8 Pt (4 at 3.21 and 4 at 3.29 Å), 6 P (4 at 3.27 and 2 at 3.37 Å) and 2 Ag at 3.37 Å [1 more P at 3.76 Å]", "Pt1 and Pt2": "4 P at 2.49 Å, 4 Pt at 3.03 Å and 4 La at 3.29 Å [PtP₄ tetrahedron, angles 105 to 119°]", "Pt3": "3 P (1 at 2.30 and 2 at 2.63 Å), 2 Ag at 2.63 Å and 4 La at 3.21 Å", "Ag": "4 Pt at 2.63 Å, 4 P at 3.03 Å and 4 La at 3.37 Å", "P1": "4 Pt at 2.63 Å, 4 Ag at 3.03 Å and 4 La at 3.37 Å [distorted PPt₄Ag₄La₄ cuboctahedron]", "P2": "5 Pt (1 at 2.30 and 4 at 2.49 Å) and 4 La at 3.27 Å"}, "lowest_mixture_of_other_formulas": [{"formula": "La2Pt4P3", "space_group": "I-4m2", "share_of_atoms": 0.9, "formation_energy_eV_per_atom": -1.27, "structure_is_by_analogy": true}, {"formula": "Ag", "share_of_atoms": 0.1}], "energy_above_that_mixture_meV_per_atom": 182}, "structure": {"cell": {"a": 4.282, "c": 10.198}, "sites": [["La", "2g", 0, 0.5, 0.2449], ["Pt", "1a", 0, 0, 0], ["Pt", "1b", 0.5, 0.5, 0], ["Pt", "2g", 0, 0.5, 0.6503], ["Ag", "1c", 0.5, 0.5, 0.5], ["P", "1d", 0, 0, 0.5], ["P", "2g", 0, 0.5, 0.8762]], "relaxed_in": "r²SCAN", "before_relaxation": {"source": "a guess, made by putting other elements into a known structure and scaling its cell", "space_group": "P-4m2", "cell": {"a": 4.349, "c": 9.918}, "sites": [["La", "2g", 0, 0.5, 0.2487], ["Pt", "1a", 0, 0, 0], ["Pt", "1b", 0.5, 0.5, 0], ["Pt", "2g", 0, 0.5, 0.6177], ["Ag", "1c", 0.5, 0.5, 0.5], ["P", "1d", 0, 0, 0.5], ["P", "2g", 0, 0.5, 0.8685]]}}, "notes_on_the_results": {"notes": ["DFT reaches this structure both by itself and after a learned potential has taken the relaxation's first steps. No distortion of lower symmetry was looked for, except any that an order of spins or orbitals brings, so the crystal may be unstable against one.", "Through its 6 P, La shares faces with 2 La, edges with 2 La, 9 Pt and 2 Ag, and corners with 8 La (La–P–La 127 to 136°), 10 Pt and 4 Ag. Through their 4 P, Pt1 and Pt2 each share edges with 4 La and 4 Pt, and corners with 8 La and 8 Pt (Pt–P–Pt 119 to 121°). Through its 3 P, Pt3 shares edges with 5 La and 2 Ag, and corners with 2 La, 10 Pt (Pt–P–Pt 109 to 121°) and 4 Ag. Through its 4 P, Ag shares edges with 4 La, 4 Pt and 4 Ag, and corners with 8 La, 8 Pt and 4 Ag (Ag–P–Ag 180°).", "No lower state came from starting with parallel or opposed spins."]}, "run_times": {"relaxation_and_ground_state": ["The learned potential PET-MAD, first guess at the structure, which DFT may not use (10 atoms): 12 s on 4 vCPUs (AMD EPYC).", "Our DFT code, r²SCAN single point, 10 runs (10 atoms): from 11 s (256 k-points, light settings) to 35 s (486 k-points) on 4 vCPUs, summing to 3.9 min.", "Our DFT code, r²SCAN single point, 3 runs (20 atoms, spin-polarised, light settings): from 17 s (96 k-points) to 22 s (128 k-points) on 16 vCPUs (AMD EPYC), summing to 59 s.", "Our DFT code, r²SCAN relaxation, 2 runs (10 atoms, 6 steps): 22 s (72 k-points) and 37 s (196 k-points) on 4 vCPUs (Intel Xeon).", "Our DFT code, r²SCAN relaxation (10 atoms, 486 k-points, 5 steps): 18 s on 16 vCPUs (Intel Xeon).", "Our DFT code, r²SCAN single point with band energies (10 atoms, 256 k-points, bands at 126 k-points): 7 s on 16 vCPUs (AMD EPYC).", "Our DFT code, r²SCAN single point with density of states (10 atoms, 147 k-points, 1,176-point k-mesh for the density of states): 26 s on 4 vCPUs (Intel Xeon).", "Our DFT code, r²SCAN+SOC single point with density of states (10 atoms, 147 k-points, 1,176-point k-mesh for the density of states): 48 s on 16 vCPUs (Intel Xeon).", "Together these used 57 vCPU-minutes."]}}